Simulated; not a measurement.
{"what": "Modifying a surface, as before an etch: added HF, on amorphous HfO₂ with 6.7 OH per nm²", "coverage": "6 HF molecules in the cell, which is 5.0 per nm²", "series": "The coverage changes, through 1, 2, 4, 6 and 8 in the cell.", "method": "Plane-wave PAW DFT in our DFT code, with a smooth cutoff centred on 570 eV, a Γ-centred 2×2 mesh, a dipole correction, and Gaussian smearing of 0.02 eV, extrapolated to zero. Slabs and gases were relaxed in r²SCAN+rVV10. RPBE, rev-vdW-DF2 and HSE06 are single points on the r²SCAN+rVV10 structures and lattice, and of those only rev-vdW-DF2 has dispersion. The cell keeps the untreated lattice, so a modified layer can be strained. Energies have no zero-point, thermal or spin–orbit terms, and none is a barrier. Each slab's energy had a search for lower electronic states, spin-polarised ones included (a lighter one in HSE06). Each gas is the lowest of a few shapes, in each functional's own lowest spin, which needn't be the measured ground state.", "starting_surface": "Hf₂₈H₁₄O₆₃, over 119.5 Å². The slab was cut from a glass that the learned potential PET-MAD-S 1.6 quenched from the melt, and that r²SCAN+rVV10 relaxed to zero stress. Its lower part is held, and carries three split water molecules. That potential placed the water, and annealed the slab, and r²SCAN+rVV10 then chose among several forms. This is one patch of 1.2 nm² of one glass, whose sites differ from each other and from other patches'.", "search": "Basin hopping with short anneals, on the learned potentials PET-MAD-XS and PET-MAD-S (1.6), which have no spin, tried 8,452 structures, with the added atoms on the surface, in its bonds and beneath it. From the lowest, 400 more were tried on another learned potential. The lowest structures with other added elements were also tried here, first on a learned potential. The surface's own atoms could move, but none was added or lost. A structure didn't count if a molecule had come off (but for a hydride that hydrogen bonds hold), if two like added atoms had bonded, if one lay among the held atoms, or if it stood over 6 Å above the starting top. DFT calculated 20 of them and relaxed 14, with PET-MAD-S choosing the optimiser's steps. The lowest in this cell needn't be the real surface's form, nor one that it can reach.", "known_errors": "This surface's values haven't been checked against measurements. On elemental metals, r²SCAN+rVV10 overbound 14 measured adatoms by a mean 12% of their bonds (0.41 eV), and RPBE erred by 5%. Against nine measured enthalpies of reactions among main-group gases, the bare electronic energies were off by a mean 2% (0.16 eV) in r²SCAN+rVV10, 8% in RPBE, 5% in rev-vdW-DF2 and 2% in HSE06. Against four of tungsten's fluorides, which also lack spin–orbit coupling, r²SCAN+rVV10 overbound by a mean 7% (0.9 eV). Removal energies haven't been checked against measurements, and aren't etch rates. They can jump by several eV between coverages, with how well the hole heals. Of about 1,600 whose remaining atoms another calculation also reached, a fifth were over 10% lower with the rest in its lowest known form. RPBE's removal energies can be far below the others'. In one test each on Si, TiN and HfO₂, relaxing the slabs in RPBE at its own volume raised them by 1, 5 and 19% (up to 0.65 eV), which closed under a fifth of that difference. A second search, twice as hard and from another seed, ended over 0.05 eV a cell above or below the first in 3 of 78 plain overlayers, and in 33 of 76 rebuilt layers. Those 33 differed by a median 3% of the mean reaction energy (0.04 eV), and four by over 10%. On the same structures and one k-point, VASP differed from our DFT code by a mean 0.7% in both 173 reaction energies (0.01 eV) and 100 removal energies (0.03 eV). Lower structures can still have been missed. A rebuilt layer's shift of levels depends on the structure that its search ended in, which all the methods share. In 76 such layers a second search moved it by a mean 22% (0.24 eV) in r²SCAN+rVV10, and by up to 2 eV, with a change of sign. It moved 78 plain overlayers' shifts by a mean 4%, and seven of those by 0.05 to 0.5 eV.", "lowest_structure_in_r²SCAN+rVV10": "Back bonds broken in the cell: 6 (4 of them to the starting surface's bridging OH, NHₓ or F). Added atoms that lie beneath a neighbour, other than H on N, O or a halogen: 1. Atoms other than H, N, O, S and halogens that lie over 1.2 Å from the starting places that they best match: 1 Hf (up to 2.0 Å). Still whole: 0 of the 6 HF. New bonds among the surface's own atoms: 3 Hf–O. New bonds to the starting surface's terminal groups aren't counted, though those can take part. Formed, and still on the surface: 4 H₂O (4 bonded to an atom of the surface).", "reaction_energies_eV (negative is downhill)": [{"reaction": "HF(g) → HF(surface, split or whole)", "mean_from_the_starting_surface": {"r²SCAN+rVV10": -1.49, "RPBE": -0.88, "rev-vdW-DF2": -1.3, "HSE06": -1.19}, "methods_on_its_sign": "they agree", "mean_from_4_to_6_in_the_cell": {"r²SCAN+rVV10": -1.35, "RPBE": -0.68, "rev-vdW-DF2": -1.15, "HSE06": -1.05}}], "taking_off_an_atom": {"about": "The energy to take one atom of the surface into the gas, alone or with ligands from within 5 Å. PET-MAD-S ranked up to 12 unlike atoms that have enough within that reach, mostly with only their own and the nearest others, and DFT relaxed what the easiest of those left behind. That had no further search, so each value is an upper bound on its reaction's energy in this cell. A lone atom was taken from a modified site. Bonds and moves are net changes, since a like atom can drop into the hole. Only these products were tried.", "from_this_surface": [{"leaves_as": "HfF₄(g)", "its_unpaired_electrons_in_r²SCAN+rVV10": 0, "energy_eV": {"r²SCAN+rVV10": 3.94, "RPBE": 1.53, "rev-vdW-DF2": 3.17, "HSE06": 2.94}, "methods_on_the_sign": "they agree", "bonds_cut": {"Hf–F": 2, "Hf–O": 4}, "net_bonds_gained_by_the_rest": {"Hf–O": 1, "Hf–F": 1}, "its_ligands": "It had 3 of its 4 ligands, and took 1 from other atoms.", "atoms_tried": 4, "largest_move_of_the_rest_Å": 4.58}, {"leaves_as": "H₂O(g)", "its_unpaired_electrons_in_r²SCAN+rVV10": 0, "energy_eV": {"r²SCAN+rVV10": 0.89, "RPBE": 0.15, "rev-vdW-DF2": 0.72, "HSE06": 0.52}, "methods_on_the_sign": "they agree", "bonds_cut": {"Hf–O": 1}, "its_ligands": "It had 2 of its 2 ligands already.", "atoms_tried": 12, "largest_move_of_the_rest_Å": 1.69}]}, "the_modified_layer": {"about": "All in r²SCAN+rVV10, as means over each group. For the surface's own atoms, two numbers are the values before and after the modification. Bonds are judged by distance. A back bond joins two of the starting surface's atoms, other than H and terminal groups, and counts as broken once it's 25% longer or another atom has gone into it. ICOHP (more negative for a stronger covalent bond, and not a bond energy) and the bond order ICOBI come from our DFT code's own, still provisional projection, and compare only between bonds of the same elements. Bader's charges are left out where their basins are in doubt. Löwdin's depend on the projection, and show only trends.", "added_atoms": [{"atoms": "5 F, bonded to 1 Hf", "height_over_those_Å": 1.49, "Bader_charge_e": -0.77, "Löwdin_charge_e": -0.51, "F–Hf": {"length_Å": 2.002, "range_Å": [1.97, 2.07], "ICOHP_eV": -5.67, "ICOBI": 0.62}}, {"atoms": "1 F, bonded to 2 Hf, with at least one of those over 0.6 Å above it", "height_over_those_Å": -0.5, "Bader_charge_e": -0.77, "Löwdin_charge_e": -0.45, "F–Hf": {"length_Å": 2.12, "range_Å": [2.08, 2.16], "ICOHP_eV": -3.95, "ICOBI": 0.4}}, {"atoms": "6 H, bonded to 1 O", "height_over_those_Å": 0.01, "Bader_charge_e": 0.64, "Löwdin_charge_e": 0.41, "H–O": {"length_Å": 0.978, "ICOHP_eV": -9.19, "ICOBI": 0.73}}], "lowest_and_highest_added_atom_over_the_starting_top_Å": [-4.35, -0.18], "mean_distance_to_the_nearest_like_added_atom_Å": {"F": 2.94, "H": 2.81}, "the_surface's_atoms": [{"atoms": "4 Hf, bonded to 1 F of the added atoms", "rise_Å": 0.02, "Bader_charge_e": [2.7, 2.75], "change_of_Löwdin_charge_e": 0.02, "back_bonds_an_atom": {"before": 6.0, "kept": 5.2, "broken": 0.8, "new": {"O": 0.2}}, "kept_back_bonds": {"to": "O", "length_Å": [2.112, 2.124], "ICOHP_eV": [-4.81, -4.71], "ICOBI": [0.591, 0.571]}}, {"atoms": "1 Hf, bonded to 3 F of the added atoms", "rise_Å": 0.49, "Bader_charge_e": [2.74, 2.83], "change_of_Löwdin_charge_e": 0.15, "back_bonds_an_atom": {"before": 6.0, "kept": 3.0, "broken": 3.0}, "kept_back_bonds": {"to": "O", "length_Å": [2.117, 2.176], "ICOHP_eV": [-4.69, -3.97], "ICOBI": [0.579, 0.467]}}, {"atoms": "6 O, bonded to 1 H of the added atoms", "rise_Å": 0.0, "Bader_charge_e": [-1.3, -1.27], "change_of_Löwdin_charge_e": 0.07, "back_bonds_an_atom": {"before": 1.7, "kept": 0.8, "broken": 0.8, "new": {"Hf": 0.3}}, "kept_back_bonds": {"to": "Hf", "length_Å": [2.133, 2.213], "ICOHP_eV": [-4.75, -3.65], "ICOBI": [0.578, 0.417]}}], "broken_back_bonds_in_the_cell": 6}, "levels_eV": {"about": "The edges are the highest filled and lowest empty levels on the mesh, from the vacuum over the top face. The whole slab's are often states of its untreated back, so the upper half's take only levels with a third or more of their weight above about the starting slab's middle, and can jump by 1 eV or more as a level crosses that share. They are a thin slab's, which may be surface states, and aren't the bulk's ionisation energy or electron affinity.", "edges": {"r²SCAN+rVV10": {"before": {"whole_slab": [-5.67, -1.39], "upper_half": [-5.67, -1.39]}, "after": {"whole_slab": [-6.43, -1.93], "upper_half": [-6.93, -1.82]}}, "HSE06": {"before": {"whole_slab": [-6.37, -1.06], "upper_half": [-6.37, -1.06]}, "after": {"whole_slab": [-7.16, -1.55], "upper_half": [-7.69, -1.43]}}}, "rise_of_the_vacuum_level_over_the_held_atoms'_potential": {"r²SCAN+rVV10": 0.6, "RPBE": 0.57, "rev-vdW-DF2": 0.57, "HSE06": 0.65}}, "other_structures": {"others_that_r²SCAN+rVV10_relaxed_to_within_0.01_to_0.2_eV_a_cell": 5, "some_with_other_sites_or_bonds (which needn't be the next lowest)": [{"r²SCAN+rVV10_energy_above_this_one_eV_a_cell": 1.06, "added_atoms": "6 F bonded to 1 Hf; 6 H bonded to 1 O. Broken bonds of the surface's own: 0."}]}, "structure": {"about": "Relaxed in r²SCAN+rVV10, in Cartesian Å, and without its 39 deepest atoms.", "cell": [[11.045, 0.0, 0.0], [-0.301, 10.819, 0.0], [0.0, 0.0, 32.0]], "added": ["F 5.82 6.06 14.81", "F 4.82 8.37 14.06", "H 2.84 4.41 13.75", "H 7.96 8.13 13.71", "F 4.89 2.51 13.69", "H 9.18 10.25 13.53", "F 1.93 3.00 13.12", "F 8.53 1.58 12.85", "H 9.38 3.03 12.69", "F 5.69 7.62 11.82", "H 4.23 6.29 10.66", "H 5.68 4.63 10.64"], "others": ["H 7.19 6.84 14.25", "H 7.79 10.52 14.14", "H 4.25 3.92 14.08", "O 3.70 4.75 14.05", "H 2.41 7.92 13.87", "O 8.28 9.90 13.57", "O 7.78 7.19 13.54", "O 2.62 7.12 13.38", "H 2.74 0.16 13.36", "Hf 4.67 6.57 13.29", "H 10.70 3.70 13.22", "H 5.54 9.95 12.95", "H 6.52 4.50 12.75", "O 9.94 3.84 12.64", "O 3.04 10.82 12.63", "O 5.90 10.78 12.60", "O 6.17 5.28 12.30", "Hf 4.84 1.49 11.97", "O 0.93 8.71 11.86", "O 1.09 5.07 11.67", "O 9.57 6.80 11.59", "O 3.73 5.93 11.41", "Hf 7.94 0.23 11.41", "Hf 1.86 6.97 11.40", "Hf 7.55 6.62 11.35", "O 9.65 10.51 11.33", "Hf 1.84 3.16 11.13", "O 6.51 2.02 11.05", "O 1.51 1.16 11.02", "O 7.99 8.68 10.90", "O 3.81 2.94 10.84", "O 8.30 4.74 10.71", "Hf 2.24 10.14 10.70", "Hf 10.14 8.59 10.69", "Hf 10.32 5.09 10.67", "O 4.38 0.23 10.46", "O 2.98 8.18 10.23", "O 8.85 1.71 10.19", "O -0.03 3.11 10.14", "Hf 10.74 1.03 9.93", "O 0.40 6.91 9.91", "O 5.78 4.34 9.71", "O 0.44 9.89 9.69", "O 6.70 10.46 9.64", "Hf 7.55 3.10 9.60", "O 6.81 6.84 9.45", "O 2.09 4.07 9.17", "Hf 7.37 8.72 8.80", "Hf 3.99 3.89 8.80", "O 9.39 8.12 8.76", "O 10.32 5.05 8.66", "Hf 5.24 0.29 8.66", "O 2.79 10.17 8.51", "O 4.20 6.12 8.45", "O 1.02 1.50 8.33", "O 9.99 0.17 8.21", "O 6.85 1.81 8.20", "Hf 3.39 7.98 8.18", "O 5.19 9.05 8.17", "O 4.28 2.08 8.06", "O 7.73 4.50 7.96", "Hf 0.52 3.44 7.92", "Hf -0.15 6.86 7.83", "Hf 0.73 10.25 7.70", "Hf 6.21 5.76 7.69", "O 1.47 8.17 7.66"]}, "run_times": ["r²SCAN+rVV10 relaxation of the starting surface in our DFT code, with other functionals' single points (105 atoms): 673 s on 16 vCPUs (AMD EPYC).", "r²SCAN+rVV10 relaxations of a gas in our DFT code, with other functionals' single points, 3 runs (2 to 5 atoms): 202 to 1,851 s each on 8 vCPUs (AMD EPYC).", "relaxations with the treatment undone, on the learned potential PET-MAD-S (1.6): 67 s on 16 vCPUs (Intel Xeon).", "HSE06 single points in our DFT code, from r²SCAN+rVV10's states (105 atoms): 58 s on one H200.", "basin hopping on the learned potentials PET-MAD-XS and PET-MAD-S (1.6), 2 runs (117 atoms): 2,857 to 4,045 s each on 16 vCPUs (AMD EPYC, Intel Xeon).", "random changes to structures, with no calculation, 2 runs: 8 to 11 s each on 4 vCPUs (AMD EPYC).", "relaxations with a learned potential, and not DFT, 3 runs (117 atoms): 2 to 52 s each on one shared H100.", "r²SCAN+rVV10 relaxations of a coverage's candidates in our DFT code, with other functionals' single points (117 atoms): 7,901 s on 16 vCPUs (Intel Xeon).", "r²SCAN+rVV10 relaxations of the surfaces that products leave behind, in our DFT code, with other functionals' single points (114 atoms): 2,601 s on 16 vCPUs (AMD EPYC).", "HSE06 single points in our DFT code, from r²SCAN+rVV10's states (114 atoms): 9,268 s on 32 vCPUs (Intel Xeon)."]}